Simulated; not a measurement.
{"formula": "B13C2", "space_group": "R-3m", "property": "lattice thermal conductivity", "of": {"temperature_K": 300}, "method": {"name": "the phonons' Boltzmann equation with three-phonon, four-phonon and isotope scattering but none by electrons, and wave-like tunnelling between branches, on forces from r²SCAN", "program": "The DFT code, phono3py 4.13 and FourPhonon 1.3, with our own scripts for the force constants", "known_error": "In our test on six metals, against the lattice's part in published calculations that have the electrons' scattering, three came within 15% and three were about 2 to 4 times too high, and four carbides and nitrides that we checked for their high values were 4 to 9 times too high."}, "notes": ["The conductivity is a mean over directions, for the perfect lattice as it is at 0 K, whether or not that survives to this temperature.", "The force constants were fitted to the forces in 84 randomly displaced supercells, without the long-range forces of Born charges, which need a gap.", "In r²SCAN the crystal has no gap, or one of under 0.1 eV. Heat that electrons carry, which is most of a good metal's, is left out, and so is their scattering of phonons. In our test, InAs, InSb and black phosphorus, whose calculated gaps are under 0.1 eV, came within 13% of their measured conductivities. Cu, TiC and θ-TaN came within 15% of the lattice's part in published calculations that have that scattering, but W was 4 times as high. Al was about 2 to 3.5 times as high as published even without it.", "The strongest bonds set the cubic forces' share, which says little of a loosely held atom.", "The carriers' medians are weighted by the heat that each mode carries, and that of the free path needn't be the product of the other two. These medians follow whichever modes still carry the heat, so more scattering can raise them.", "Branches are counted from the lowest at each wavevector.", "The phonons' mesh has 441 wavevectors, and a listed mode's share of the heat is that of all its equivalent wavevectors together. The modes nearest Γ also stand for the longer waves that the mesh misses, so their shares, and those of the lowest frequencies, depend on the mesh.", "The grains' walls are taken to scatter every phonon.", "The heat capacity and the diffusivity too are the vibrations' alone.", "The supercells' electrons are smeared by 0.2 eV, which weakens any anomaly that comes from the Fermi surface.", "Wavevectors q are in the reciprocal axes of the conventional cell."], "caution": "Some of these results are doubtful; see the notes after them.", "values": {"conductivity_W_per_m_K": 100, "conductivity_by_axis_W_per_m_K": {"a": 110, "b": 110, "c": 94}, "isotopically_pure_conductivity_W_per_m_K": 120, "conductivity_in_100_nm_grains_W_per_m_K": 35, "lattice_thermal_diffusivity_mm2_per_s": 40, "isochoric_heat_capacity_MJ_per_m3_K": 2.53, "heat_carriers": {"median_free_path_nm": 210, "median_speed_km_per_s": 8.1, "median_lifetime_ps": 25, "percent_of_heat_capacity_that_carries_half_the_heat": 1.0}, "frequency_below_which_heat_is_carried_cm-1": {"50%": 173, "90%": 334}, "percent_of_heat_by_frequency_cm-1": {"0 to 100": 13, "100 to 150": 25, "150 to 200": 21, "200 to 250": 15, "250 to 300": 13, "300 to 350": 4, "350 to 400": 2, "400 to 450": 3, "over 450": 4}, "percent_of_heat_by_branch": {"1": 26, "2": 35, "3": 28, "4": 2, "5": 1, "6": 1, "7 to 45": 7}, "modes_that_carry_the_most_heat": [{"branch": 3, "at": "q = (1/7, 0, 0)", "equivalent_wavevectors": 6, "frequency_cm-1": 143, "speed_km_per_s": 14, "lifetime_ps": 47, "percent_of_heat": 8.1}, {"branch": 2, "at": "q = (1/7, 0, 0)", "equivalent_wavevectors": 6, "frequency_cm-1": 88, "speed_km_per_s": 8.8, "lifetime_ps": 100, "percent_of_heat": 7.1}, {"branch": 1, "at": "q = (0, 1/7, 1/3)", "equivalent_wavevectors": 6, "frequency_cm-1": 112, "speed_km_per_s": 8.5, "lifetime_ps": 62, "percent_of_heat": 3.4}, {"branch": 2, "at": "q = (0, 1/7, 1/3)", "equivalent_wavevectors": 6, "frequency_cm-1": 121, "speed_km_per_s": 8.6, "lifetime_ps": 59, "percent_of_heat": 3.3}, {"branch": 3, "at": "q = (1/7, 0, 1/3)", "equivalent_wavevectors": 6, "frequency_cm-1": 178, "speed_km_per_s": 13, "lifetime_ps": 28, "percent_of_heat": 3.3}, {"branch": 3, "at": "q = (0, 0, 1/3)", "equivalent_wavevectors": 2, "frequency_cm-1": 130, "speed_km_per_s": 14, "lifetime_ps": 56, "percent_of_heat": 3.1}, {"branch": 2, "at": "q = (1/7, 0, 1/3)", "equivalent_wavevectors": 6, "frequency_cm-1": 119, "speed_km_per_s": 8.5, "lifetime_ps": 53, "percent_of_heat": 2.9}, {"branch": 3, "at": "q = (0, 1/7, 1/3)", "equivalent_wavevectors": 6, "frequency_cm-1": 175, "speed_km_per_s": 13, "lifetime_ps": 25, "percent_of_heat": 2.9}], "heat_capacity_weighted_anharmonic_linewidth_percent_of_frequency": 0.2, "cubic_forces_at_classical_thermal_displacements_percent_of_harmonic": 14, "four_phonon_percent_of_heat_carrying_phonons_scattering": 1, "tunnelling_percent_of_conductivity": 0}, "structure": {"cell": {"a": 5.646, "c": 12.092}, "sites": [["B", "3a", 0, 0, 0], ["B", "18h", 0.1054, 0.8946, 0.3869], ["B", "18h", 0.1616, 0.8384, 0.1418], ["C", "6c", 0, 0, 0.1189]], "relaxed_in": "r²SCAN", "starting_structure": "a calculated one from the Materials Project"}, "ground_state": {"method": "r²SCAN", "program": "dft", "energy_above_hull_meV_per_atom": 0, "magnetic_order": "none"}, "notes_on_the_results": {"notes": ["Its phonons live so long that scattering by electrons, which is left out, may well dominate. So the conductivity may be several times too high, and fall too fast with temperature.", "The conductivity would be 1% higher without four-phonon scattering, and unchanged in the relaxation-time approximation.", "Our own correction for the longest sound waves, which phono3py's mesh samples poorly, gives 18% of the conductivity.", "A separate calculation of its harmonic spectrum, by frozen waves, found no imaginary mode at its own wavevectors."]}, "run_times": {"this_property": ["Drawing of randomly displaced supercells: 2 s on 4 vCPUs (Intel Xeon).", "r²SCAN single point, 88 runs: from 7 s (45 atoms, 60 k-points) to 37 s (75 atoms, 50 k-points) on 16 vCPUs, summing to 21 min.", "phono3py and FourPhonon, phonon Boltzmann transport with three-phonon scattering and randomly sampled four-phonon processes, after a fit of force constants to given forces (15 atoms, 441 three-phonon q-points): 2.8 min on 16 vCPUs (AMD EPYC).", "Together these used 6.4 vCPU-hours."]}}